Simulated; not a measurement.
{"formula": "MgHf2Zr", "space_group": "P4mm", "property": "optical response and colour of a metal", "method": {"name": "r²SCAN", "program": "dft", "known_error": "In our tests on 21 metals, its reflectance near 633 nm missed the measured one by 4 percentage points in the median, but by 19 to 28 in copper, TiN and AuAl₂, and in an earlier test by 38 in VN."}, "notes": ["The spectrum is that of independent particles, without local fields or spin–orbit coupling. The free electrons' damping isn't calculated, but taken as 0.1 eV. The transitions between bands are smeared by 0.1 eV, and their lifetimes, which would smooth peaks and dips, are left out.", "A reflectance is a flat surface's at normal incidence, and the colour is that of its mirror reflection in daylight. They and ε are means over polarisations. The film is free-standing and has that mean ε, and the sunlight is AM1.5G. The sphere is far smaller than the wavelength, and a value for a range is a mean over photon energy. The dip is the lowest clear local minimum from 390 to 750 nm, and its place is only rough.", "The lowest plasmon is taken as the first energy at which ε₁ rises through zero with an ε₂ under 2, or under 5 if that zero is sharp. The strongest peak of energy loss can lie far higher. Over 8 eV ε₁ often grazes zero, so the plasmon can be many eV wide, and another zero could have counted. Its energy hasn't been tested against measurement."], "values": {"unscreened_plasma_energy_of_free_electrons_eV": 3.72, "least_unscreened_plasma_energy_over_polarisations_eV": 3.34, "polarisation_of_plasmon_and_onset": "across c", "lowest_plasmon_eV": 15.83, "interband_onset_eV": null, "reflectance_percent": {"450 nm": 55, "550 nm": 59, "633 nm": 60, "650 nm": 61}, "permittivity_at_633_nm": {"ε1": -5.4, "ε2": 22}, "dip_in_reflectance": {"wavelength_nm": 460, "reflectance_percent": 54}, "interband_ε2": {"0.5 eV": 48, "0.75 eV": 40, "1 eV": 41, "1.25 eV": 36, "1.5 eV": 34, "2 eV": 22, "3 eV": 14, "5 eV": 6.1}, "plasmonic_quality_−ε1/ε2_at_633_nm": 0.24, "colour_CIELAB": {"L*": 81, "a*": 1, "b*": 3, "C*": 3}, "sunlight_absorbed_by_an_opaque_piece_percent": 39, "daylight_through_a_10_nm_film_percent": 22, "width_of_hyperbolic_range_eV": 0.0, "absorption_of_a_small_sphere_in_water_um2_per_um3": {"400 to 700 nm": 15, "700 to 1350 nm": 4.1}, "mean_interband_ε2_from_800_to_2500_nm": 39}, "structure": {"cell": {"a": 3.128, "c": 9.247}, "sites": [["Mg", "1a", 0, 0, 0], ["Hf", "1a", 0, 0, 0.4928], ["Hf", "1b", 0.5, 0.5, 0.2595], ["Zr", "1b", 0.5, 0.5, 0.7368]], "relaxed_in": "r²SCAN", "starting_structure": "a calculated one from the Open Quantum Materials Database"}, "ground_state": {"method": "r²SCAN", "program": "dft", "energy_above_hull_meV_per_atom": 40, "magnetic_order": "none"}, "notes_on_the_results": {"notes": ["The free electrons' plasma energy is 3.72 eV (3.9 across c and 3.3 along c). The plasmon is given for light polarised across c, where the crystal conducts best. That polarisation's ε₁ first rises through zero at 0.92 eV, but with an ε₂ of 35 that is too damped to count as a plasmon. The lowest zero that is sharp, or has little loss, is the plasmon at 15.83 eV.", "For light polarised across c, the ε₂ of the transitions between bands is already over 1 at 0.3 eV, the lowest energy that is looked at, so no onset is given. A clear window, in which it stays under 1 just above the plasmon, is looked for only where the plasmon lies under 5 eV.", "At 633 nm, depending on the polarisation, it reflects 60% across c and 62% along c, a contrast of 2 points.", "The absorption of a small sphere of it in water has no strong, clear peak between 0.5 and 5 eV, but rises to 81 μm² per μm³ by 5 eV. The sphere's plasmon needs ε₁ near −3.5 and a small ε₂.", "From 0.49 eV to 0.91 eV, ε₁ is negative for one polarisation and positive for another, and that is the widest of several such stretches. But to count as hyperbolic it has to be larger in size than ε₂ in both, and no such range is 0.05 eV wide. Within that stretch it comes nearest at 0.66 eV, where ε is −17 + 50i across c and 15 + 42i along c."]}, "run_times": {"this_property": ["r²SCAN single point with independent-particle optics (4 atoms, 726 k-points, 363-point k-mesh for the optics, 80 bands, k·p interpolation between the k-points): 49 s on 4 vCPUs (AMD EPYC)."]}}